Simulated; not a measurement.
{"material": "rutile TiO₂ with 2 La for Ti and 1 O vacancy in 8 formula units, in the lowest arrangement found, as a (001) film at +2% biaxial strain", "wanted": "its permittivity, soft modes and gap, as a capacitor's dielectric", "series": ["rutile TiO₂ with 2 M for Ti and 1 O vacancy in 8 formula units, in the lowest arrangement found, as a (001) film at +2% biaxial strain: M changes", "rutile TiO₂ with 2 La for Ti and 1 O vacancy in 8 formula units, in the lowest arrangement found, as a (hkl) film at +2% biaxial strain: the film's plane changes", "rutile TiO₂ with 2 La for Ti and 1 O vacancy in 8 formula units, in the lowest arrangement found, as a (001) film under biaxial strain: the strain changes"], "method": "Plane-wave PAW DFT in VASP 6.6.1 (a patched build, r10), at 0 K and without spin, in a neutral periodic cell, Ti₆La₂O₁₅. It has a cutoff of 600 eV, mostly the GW potentials, a correction for Pulay stress, and 16 k-points, moved a quarter of a step off Γ. The learned potential PET-MAD relaxed all 16 distinct arrangements of the added and missing atoms, and the film keeps the stress-free cell's. It then searched for distortions from 33 shaken starts, and PBEsol relaxed its lowest minimum. The arrangements had two searches, of which the second and longer favoured symmetric ones, and replaced the first only if PBEsol put it 3 meV per formula unit lower. Each functional relaxed the atoms and the lattice itself, and went on downhill wherever a vibration at Γ was unstable, alone or with a strain, whose stiffness was taken from the learned potential. So only distortions with this cell's period were tried. The film is a bulk cell with no surfaces, which can stretch and shear out of its plane. Its strain is counted from the stress-free cell's lattice in the same functional, with the shear that its dopants' order gives it, and is positive in tension. Force constants are by central differences: along all 66 directions in PBEsol, and along the soft and polar ones (20 in r²SCAN+rVV10 and 20 in the LDA) in the others, with PBEsol's between the rest. Optical permittivities and Born charges are by perturbation theory, which VASP doesn't have for meta-GGAs. So each permittivity that is labelled r²SCAN+rVV10 has that functional's structure and forces, but PBEsol's optical part and Born charges on that structure. For fields of 1 MV/cm, the atoms are relaxed at fixed strain under the field's forces on their zero-field Born charges, with the symmetry that the field leaves. Gaps are on a finer mesh through Γ. A hybrid's is for the r²SCAN+rVV10 structure, as PBEsol's gap there plus the hybrid's change from it on a coarse mesh. The dielectric-dependent hybrid is PBE0 with its share of exact exchange set to 1 over PBEsol's mean optical permittivity there.", "definitions": "Permittivities are relative and at fixed strain, for one domain with classical ions at 0 K, and have no part from moving walls, hopping defects or carriers. a, b and c are the conventional axes of the ideal rutile structure, as this cell deforms them. Where it shears them, values along a, b and c are along the three perpendicular directions that lie nearest to them. A mean is a third of the trace. A numerical range is for every force constant being 0.1 eV/Å² stiffer or softer, and a permittivity is given as over a value where a direction that carries a dipole is too flat to resolve. The permittivity between two fields is the change in electric displacement over the change in field, each applied to the relaxed cell. An axis's soft mode is the lowest transverse vibration that gives at least a tenth of the ions' permittivity along it, or else the one that gives most. Where several give about a tenth, a slight change in the forces can change which that is. Even with no strain, a film's plane can split equal vibrations, and so their share. A negative frequency is an imaginary one. A polar distortion is one that allows a polarisation which the ions on their ideal sites wouldn't, and may be only a dopant's off-centring. Shifts are from the nearest ideal sites, less the anions' mean shift. Their polarisation has no part from the electrons, and includes that of the atoms that move around a dopant or vacancy, which isn't ferroelectricity. Space groups hold within 0.012 Å, and coordinations are Hoppe's effective ones. A cell's framework is the bonds of the cations on Ti's sites, up to 1.3 times each one's mean length. The cell counts as its phase while it keeps most of the ideal framework's bonds, gains few others, and keeps roughly its shape, so it may be tilted, distorted, or rebuilt around a dopant.", "known_errors": ["Against measurements, where the first method is judged by marks that were set beforehand. In these checks alone, a cell with any polar distortion counts as having a 1/ε of 0, since none of the measured crystals is ferroelectric.", "1/ε of rutile, anatase, SnO₂ and GeO₂ at room temperature, in r²SCAN+rVV10, PBEsol and the LDA: 7 values are off by a mean 27%, 31% and 21%, or with signs −23%, −31% and −19% (mark 20%). That misses.", "1/ε of rutile, titanates and BaZrO₃ under 50 K, in r²SCAN+rVV10, PBEsol and the LDA: 6 values are off by a mean 32%, 49% and 31%, or with signs −27%, −49% and −2.7% (mark 20%). That misses.", "1/ε between undoped oxides or their axes, in r²SCAN+rVV10, PBEsol and the LDA: 20 changes are off by 23%, 24% and 26% of their mean size (mark 50%); the sign is right in 20, 20 and 20 of 20 (mark 80%). That passes. Scored again afterwards, with each polar cell's own permittivity: 20 changes are off by 24%, 26% and 26% of their mean size; the sign is right in 20, 19 and 20 of 20.", "1/ε with doping or alloying, in rutile, perovskites and MgO, where Al in rutile has only a sign, in r²SCAN+rVV10, PBEsol and the LDA: 7 changes are off by 132%, 122% and 136% of their mean size (mark 50%); the sign is right in 8, 5 and 7 of 10 (mark 80%). That misses. Scored again afterwards, with each polar cell's own permittivity: 7 changes are off by 62%, 72% and 63% of their mean size; the sign is right in 8, 6 and 7 of 10.", "Anatase's soft mode under strain, with no measurement on strained rutile, in r²SCAN+rVV10, PBEsol and the LDA: 3 changes are off by 113%, 121% and 62% of their mean size (mark 50%); the sign is right in 3, 3 and 3 of 3 (mark 100%). That misses.", "SrTiO₃'s permittivity between ±1 MV/cm at room temperature, from a fit that is probably extrapolated, and which of two directions in rutile a field lowers more, in r²SCAN+rVV10, PBEsol and the LDA: 1 value is off by 39%, 54% and 17%, or with signs 39%, 54% and 17% (mark 30%); the sign is right in 1, 1 and 1 of 1 (mark 100%). That misses.", "Undoped oxides' soft modes at room temperature, in r²SCAN+rVV10, PBEsol and the LDA: 11 values are off by a mean 17%, 27% and 15%, or with signs −14%, −27% and −9% (mark 15%). That misses.", "Lattice constants from rutile to RuO₂, IrO₂ and SnO₂, in r²SCAN+rVV10, PBEsol and the LDA: 6 changes are off by 10%, 17% and 16% of their mean size (mark 20%); the sign is right in 6, 6 and 6 of 6 (mark 100%). That passes.", "Undoped oxides' lattice constants at room temperature, in r²SCAN+rVV10, PBEsol and the LDA: 12 values are off by a mean 0.2%, 0.3% and 1.2%, or with signs −0.2%, −0.3% and −1.2% (mark 0.5%). That passes.", "Undoped oxides' optical permittivity, which for the first method is PBEsol's on its structure, in r²SCAN+rVV10, PBEsol and the LDA: 7 values are off by a mean 15%, 16% and 15%, or with signs 15%, 16% and 15% (mark 10%). That misses.", "Undoped oxides' gaps, mostly optical ones, in HSE06, the dielectric-dependent hybrid, r²SCAN+rVV10, PBEsol and the LDA: 18 values are off by a mean 8%, 6%, 29%, 42% and 40%, or with signs −2.6%, 3.0%, −29%, −42% and −40% (mark 10%); 11 changes are off by 38%, 20%, 38%, 48% and 43% of their mean size (mark 50%); the sign is right in 10, 11, 10, 9 and 10 of 11 (mark 80%). That passes.", "Undoped rutile TiO₂ is much too soft here. Its permittivity in r²SCAN+rVV10 is about 270 along a and 440 along c, against a measured 90 and 167 at room temperature, and 115 and 251 at 4 K (Samara and Peercy). So it probably turns polar too readily with strain or dopants. In PBEsol even the stress-free crystal distorts, by its vibration at (½, ½, ¼), which the real one doesn't.", "A ferroelectric cell's permittivity is that of one frozen domain. So a dopant or strain that makes it more polar can lower it here, and yet raise it at room temperature, by bringing the Curie point nearer. No such permittivity has a check against measurements.", "A finer k-mesh moved a soft mode's force constant by up to 0.1 eV/Å² in rutile, anatase and SrTiO₃, which is about 3% of a permittivity of 100, and 30% of one of 1,000. Equivalent axes can differ by as much. Four cases were repeated whole on finer meshes, which moved their gaps by under 1%.", "In the first 63 repeats in Quantum ESPRESSO, with other potentials, PBEsol's 1/ε differed by a median 3%. Soft crystals differed more: KTaO₃'s permittivity was about 330 here and 2,500 there, and BaO's 109 and 75.", "A doped cell is one arrangement, and not an average over them. So the arrangement, and the cell's shape, can decide the sign of a change, and of a trend with the share.", "The learned potential slightly favours polar forms. Of the first 135 cells that were searched again from another seed, two ended lower, by 1 and 4 meV per formula unit. "], "doubts": ["Some of these results are doubtful; see the notes after them."], "static_permittivity_normal_to_the_film": {"r²SCAN+rVV10": 29.3, "PBEsol": 33.2, "LDA": 30.5}, "static_permittivity_along_a_b_c": {"r²SCAN+rVV10": [30.1, 28.9, 29.5], "PBEsol": [32.6, 31.4, 33.6], "LDA": [26.8, 25.6, 30.7]}, "mean_static_permittivity": {"r²SCAN+rVV10": 29.5, "PBEsol": 32.5, "LDA": 27.7}, "principal_static_permittivities": {"r²SCAN+rVV10": [13.1, 29.8, 45.6], "PBEsol": [13.7, 34.4, 49.5], "LDA": [12.7, 31.0, 39.5]}, "optical_permittivity_along_a_b_c": {"PBEsol on the r²SCAN+rVV10 structure": [5.05, 4.93, 5.48], "PBEsol": [5.02, 4.91, 5.49], "LDA": [5.13, 4.99, 5.6]}, "normal to the film": {"static_permittivity's_numerical_range": {"r²SCAN+rVV10": [28.7, 30.0], "PBEsol": [32.6, 34.0], "LDA": [30.0, 31.1]}, "permittivity_between_fields_of_±1_MV_per_cm": {"r²SCAN+rVV10": 29.4, "PBEsol": 33.2, "LDA": 30.5}, "polarisation_gained_in_each_field_uC_per_cm2": {"r²SCAN+rVV10": [2.43, 2.59], "PBEsol": [2.8, 2.91], "LDA": [2.58, 2.65]}, "energy_stored_in_each_field_J_per_cm3": {"r²SCAN+rVV10": [1.2, 1.31], "PBEsol": [1.39, 1.46], "LDA": [1.28, 1.32]}}, "soft_mode_along_a_b_c_per_cm": {"r²SCAN+rVV10": [148, 171, 131], "PBEsol": [196, 172, 196], "LDA": [181, 181, 134]}, "its_share_of_the_ions'_permittivity": {"r²SCAN+rVV10": [0.12, 0.1, 0.11], "PBEsol": [0.1, 0.1, 0.11], "LDA": [0.11, 0.14, 0.16]}, "the_cell's_lowest_and_highest_optical_vibration_per_cm": {"PBEsol": [83, 841]}, "gap_eV": {"r²SCAN+rVV10": 3.02, "PBEsol": 2.6, "LDA": 2.62, "HSE06": 4.27, "dielectric-dependent hybrid": 4.48}, "dielectric-dependent_hybrid's_share_of_exact_exchange": 0.194, "space_group": {"r²SCAN+rVV10": "P1, with a polar distortion", "PBEsol": "P1, with a polar distortion", "LDA": "P1, with a polar distortion"}, "a_b_c_A": {"r²SCAN+rVV10": [5.165, 5.103, 3.051], "PBEsol": [5.226, 5.207, 2.995], "LDA": [5.143, 5.074, 2.995]}, "angles_deg": {"r²SCAN+rVV10": [85.8, 85.9, 78.1], "PBEsol": [86.6, 86.4, 76.5], "LDA": [86.2, 86.0, 77.7]}, "volume_per_formula_unit_A3": {"r²SCAN+rVV10": 39.17, "PBEsol": 39.52, "LDA": 38.03}, "mean_polar_shift_of_Ti_along_a_b_c_A": {"r²SCAN+rVV10": [0.036, 0.033, 0.036], "PBEsol": [0.045, 0.04, 0.013], "LDA": [0.04, 0.038, 0.015]}, "polarisation_of_the_ions'_shifts_by_formal_charges_uC_per_cm2": {"r²SCAN+rVV10": 6.5, "PBEsol": 6.5, "LDA": 5.8}, "as_a_film": {"normal_along_a_b_c": [-0.03, -0.03, 1.0], "mean_stress_in_the_plane_GPa": {"r²SCAN+rVV10": 3.1, "PBEsol": 3.7, "LDA": 3.1}, "energy_over_the_stress-free_cell_meV_per_formula_unit": {"r²SCAN+rVV10": 15.7, "PBEsol": 17.5, "LDA": 13.5}}, "what_explains_them_in_r²SCAN+rVV10": {"by_element": {"Ti": {"mean_bond_A": 1.905, "shortest_bond_A": 1.725, "coordination": 4.8, "largest_shift_A": 0.75, "mean_PBEsol_born_charge_along_a_b_c_e": [4.81, 4.71, 5.7]}, "La": {"mean_bond_A": 2.401, "shortest_bond_A": 2.312, "coordination": 5.6, "largest_shift_A": 0.82, "mean_PBEsol_born_charge_along_a_b_c_e": [4.43, 4.17, 4.55]}, "O": {"largest_shift_A": 0.7, "mean_PBEsol_born_charge_along_a_b_c_e": [-2.52, -2.44, -2.89]}}, "framework's_bonds": {"ideal": 45, "lost": 3, "new": 3}, "cations_on_the_sites_beside_each_anion_vacancy": ["La Ti Ti"], "valence_edge": {"over_the_mean_potential_at_the_oxygen_cores_eV": 122.21, "elements'_shares": {"O": 0.96}}, "conduction_edge": {"over_the_mean_potential_at_the_oxygen_cores_eV": 125.23, "elements'_shares": {"Ti": 0.89, "O": 0.1}}}, "changes": {"from": "rutile TiO₂ with 2 La for Ti and 1 O vacancy in 8 formula units, in the lowest arrangement found, as a (001) film at 0% biaxial strain", "1000 over the static permittivity normal to the film": {"r²SCAN+rVV10": -5.9, "PBEsol": 0.2, "LDA": -7.6, "methods_agree_on_the_sign": "too close to tell"}, "1000 over the mean static permittivity": {"r²SCAN+rVV10": -8.2, "PBEsol": -6.0, "LDA": -7.6, "methods_agree_on_the_sign": "yes"}, "the permittivity between fields of ±1 MV/cm normal to the film": {"r²SCAN+rVV10": 4.5, "PBEsol": -0.1, "LDA": 5.7, "methods_agree_on_the_sign": "too close to tell"}, "the gap, in eV": {"r²SCAN+rVV10": -0.05, "PBEsol": -0.05, "LDA": -0.03, "HSE06": -0.05, "dielectric-dependent hybrid": -0.06, "methods_agree_on_the_sign": "yes"}}, "r²SCAN+rVV10_structure": {"cell_A": [[5.666, 5.602, 0.384], [4.604, -4.541, -0.018], [-5.339, -0.721, -6.279]], "fractional_positions": {"Ti": "0.4258 0.8929 0.7845; 0.1058 0.6202 0.2404; 0.8382 0.3549 0.7150; 0.1685 0.2635 0.5211; 0.6498 0.1201 0.2338; 0.5819 0.4885 0.9834", "La": "0.0972 0.9881 0.0398; 0.6302 0.7590 0.4536", "O": "0.3753 0.1844 0.7511; 0.3725 0.5676 0.7548; 0.3775 0.7487 0.5130; 0.1095 0.3511 0.3051; 0.0918 0.9377 0.3154; 0.1875 0.5843 0.0777; 0.9059 0.1012 0.7645; 0.8484 0.6483 0.7277; 0.5823 0.1805 0.4420; 0.9416 0.2729 0.5228; 0.6420 0.4085 0.2066; 0.3638 0.9976 0.9908; 0.6915 0.0025 0.9938; 0.6578 0.8029 0.1980; 0.8003 0.4744 0.9649"}}, "notes_on_the_results": {"doubts": ["The rutile cell is partly rebuilt, since its framework has 3 bonds that the ideal phase lacks.", "In PBEsol the cell is polar, so its permittivity may be a frozen ferroelectric's, and far from that at room temperature."]}, "run_times": ["a search with the learned potential PET-MAD, 2 runs (23 atoms): 115 to 201 s each on 16 vCPUs (AMD EPYC).", "a search with the learned potential PET-MAD (23 atoms): 146 s on 32 vCPUs (Intel Xeon).", "PBEsol relaxation in VASP, 7 runs (23 atoms): 312 to 527 s each on 16 vCPUs (AMD EPYC, Intel Xeon).", "PBEsol forces on displaced atoms in VASP, 20 runs (23 atoms): 1,088 to 2,034 s each on 16 vCPUs (AMD EPYC, Intel Xeon).", "r²SCAN+rVV10 relaxation in VASP, 6 runs (23 atoms): 910 to 1,420 s each on 16 vCPUs (AMD EPYC, Intel Xeon).", "PBEsol permittivity and Born charges by perturbation theory in VASP, 3 runs (23 atoms): 1,432 to 1,639 s each on 16 vCPUs (AMD EPYC, Intel Xeon).", "r²SCAN+rVV10 forces on displaced atoms in VASP, 28 runs (23 atoms): 549 to 1,871 s each on 16 vCPUs (AMD EPYC, Intel Xeon).", "r²SCAN+rVV10 relaxation under constant forces in VASP, 2 runs (23 atoms): 970 to 2,060 s each on 16 vCPUs (AMD EPYC).", "r²SCAN+rVV10 levels on a fine mesh in VASP (23 atoms): 821 s on 16 vCPUs (AMD EPYC).", "PBEsol relaxation under constant forces in VASP, 2 runs (23 atoms): 413 to 530 s each on 16 vCPUs (AMD EPYC).", "PBEsol levels on a fine mesh in VASP, 3 runs (23 atoms): 455 to 509 s each on 16 vCPUs (AMD EPYC).", "LDA relaxation in VASP, 2 runs (23 atoms): 511 to 1,185 s each on 16 vCPUs (AMD EPYC, Intel Xeon).", "LDA forces on displaced atoms in VASP, 9 runs (23 atoms): 241 to 1,541 s each on 16 vCPUs (AMD EPYC, Intel Xeon).", "LDA permittivity and Born charges by perturbation theory in VASP (23 atoms): 1,405 s on 16 vCPUs (AMD EPYC).", "LDA relaxation under constant forces in VASP, 2 runs (23 atoms): 289 to 314 s each on 16 vCPUs (AMD EPYC).", "LDA levels on a fine mesh in VASP (23 atoms): 289 s on 16 vCPUs (Intel Xeon).", "HSE06 single point in VASP, 2 runs (23 atoms): 655 to 727 s each on 32 vCPUs (AMD EPYC).", "dielectric-dependent hybrid single point in VASP (23 atoms): 856 s on 32 vCPUs (AMD EPYC).", "a relaxation with the learned potential PET-MAD (23 atoms): 42 s on 8 vCPUs (Intel Xeon)."]}